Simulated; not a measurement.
{"formula": "AlSb", "space_group": "P6_3mc", "property": "point defect", "of": {"defect": "Mn on Al's site"}, "method": {"name": "HSE06 supercell at one k-point, with the atoms held where r²SCAN+rVV10 left them after a search in PBEsol, and corrected for its size", "program": "VASP 6.6.1, with our DFT code for the band gap and the permittivities, and pydefect 0.10.1 for the correction", "known_error": "Twelve levels of V to Ni in five semiconductors, none an oxide or halide, lay 0.2 eV too near the valence band on average and up to 0.75."}, "notes": ["Charges from +4 to −4 were calculated, in a supercell of 48 atoms whose images lie 11.2 Å apart. There, at one mean-value k-point, away from Γ, VASP relaxed 50 defect structures with PBEsol, and then, with r²SCAN+rVV10, the best at each charge that the defect held. A relaxation stops, often at its first step in the second functional, once it is predicted to gain under 4 meV more in the first or 8 meV in the second, and that gain is counted. One that runs out of steps may have up to 50 meV left. The size correction (after Kumagai and Oba) uses a static permittivity of 11.1 to 11.7 by axis.", "Where Mn has a partly filled d or f shell, its levels are less sure, since its structures and spins come from semilocal functionals, and a hybrid too can misplace such a shell.", "Only the nearest neighbours are listed, so longer bonds may be left out.", "The remaining notes are on the crystal's structure and ground state.", "The gap in r²SCAN+rVV10 is typically 20 to 30% too narrow, by our tests.", "With spin–orbit coupling a gap in r²SCAN+rVV10 is usually too narrow, so it needn't be nearer the real one than the gap without."], "caution": "Some of these results are doubtful; see the notes after them.", "values": {"host_band_gap_eV": 1.64, "stable_charges": [0, -1], "transition_levels": [{"charges": "0/-1", "above_valence_band_eV": null, "below_conduction_band_eV": null}]}, "structure": {"cell": {"a": 4.339, "c": 7.156}, "sites": [["Al", "2b", "1/3", "2/3", 0], ["Sb", "2b", "1/3", "2/3", 0.3736]], "relaxed_in": "r²SCAN+rVV10", "starting_structure": "a calculated one from the Materials Project"}, "ground_state": {"method": "r²SCAN+rVV10", "program": "our DFT code", "energy_above_hull_meV_per_atom": 7, "magnetic_order": "none"}, "notes_on_the_results": {"notes": ["VASP then ran HSE06 on five of the defect's structures and on the perfect cell, with the atoms held. Those are the states that were stable in r²SCAN or might become so, with any other spin that lay lowest in PBEsol but that neither of the two could hold, and the hybrid hasn't tested any other charge. The valence-band top is the perfect cell's highest level, moved by r²SCAN's step from its k-point to the true top, and the gap of 1.6 eV is HSE06's by our DFT code. These values leave out spin–orbit coupling, which narrows the ground state's gap by 0.22 eV.", "A carrier is widely spread in the hybrid. In so small a cell its exchange with itself and the size correction then make its level too deep, so that isn't settled. In our tests such acceptors came out 0.15 to 0.35 eV deeper than measured.", "As the Fermi level rises through the gap, the defect's charge goes from 0 to −1. (0/−1) isn't settled, and came out 0.12 eV above the valence-band top and 1.52 eV below the conduction-band bottom. No positive state was found to be stable in the gap (though the crossing (+1/0) lies only 0.23 eV inside the valence band).", "Counting from the valence-band top, the study from r²SCAN+rVV10's energies, in the same gap, has (0/−1) at 0.09 eV.", "At a charge of 0, with four unpaired electrons and 89% of the atoms' spin on one Mn, it has 4 Sb at 2.66 to 2.69 Å, where Al had 4 Sb at 2.67 Å. At a charge of −1, with five unpaired electrons and 97% of the atoms' spin on one Mn, it has 4 Sb at 2.69 Å, where Al had 4 Sb at 2.67 Å.", "In HSE06 some of the charge is in a band at a charge of +4 and +2, so those are left out.", "At a charge of 0 a carrier has a wide orbital, which in so small a cell gains up to 0.09 eV too much by exchange with itself, so it may be bound that much less.", "The remaining notes are on the crystal's structure and ground state.", "The crystal lies 7 meV per atom above another structure of this formula, a measured one (COD 9008832) in space group F-43m."]}, "run_times": {"this_property": ["Our DFT code, r²SCAN single point, 2 runs (4 atoms): 5 s (108 k-points) and 6 s (486 k-points) on 4 vCPUs (AMD EPYC).", "Our DFT code, r²SCAN single point with band energies, 3 runs (4 atoms): from 5 s (108 k-points, bands at 23 k-points) to 9 s (196 k-points, bands at 4 k-points) on 4 vCPUs, summing to 22 s.", "Our DFT code, HSE06 single point with band energies (4 atoms, 144 k-points, bands at 1 k-point): 10 s on 16 vCPUs (AMD EPYC).", "Our DFT code, r²SCAN DFPT Γ-point phonons, permittivity and Born charges with their ground state (4 atoms, 245 k-points, 600-point k-mesh for the density and further k-points of its own for the field's response): 1.9 min on 4 vCPUs (Intel Xeon).", "pydefect, finite-size charge corrections, 56 runs: 2 to 4 s each on 4 vCPUs, summing to 2.0 min.", "Its runs, timed or not, include those on the perfect crystal, and the semilocal search for the defect's structures."]}}